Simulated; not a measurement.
{"formula": "LiOsO3", "space_group": "R3c", "property": "relaxed structure and formation energy", "method": {"name": "r²SCAN", "program": "dft", "known_error": "On oxides and halides in our tests, it missed measured formation enthalpies by 0.07 eV per atom and volumes by 1% on average. Its competing phases and elements may have used one too. Put on one zero, their energies agreed within 0.13 meV per atom in nine of ten, but about one magnetic run in fifty ended in another state."}, "notes": ["A learned potential took the relaxation's first steps, and DFT finished it. No distortion of lower symmetry was looked for, except any that an order of spins or orbitals brings, so the crystal may be unstable against one.", "The values with spin–orbit coupling rest on a further run, with no atom moved and the spins started along c. All the others leave it out.", "The hull is built from a list of measured and predicted phases of these elements, in the same method. Most of those were relaxed by a learned potential and then loosely by DFT, which in a few left the potential's cell as it was.", "In our tests the cohesive energies of 22 transition metals missed by 0.4 eV per atom on average, and a compound carries its elements' errors in proportion.", "The formation energy is relative to bcc Li, hcp Os and O₂ molecules.", "With spin–orbit coupling a gap in r²SCAN is usually too narrow, so it needn't be nearer the real one than the gap without.", "The magnetic orders were compared without spin–orbit coupling, which is strong on Os, and can change which is lowest.", "r²SCAN can choose the wrong magnetic order, or give one to a crystal that really has none."], "caution": "Some of these results are doubtful; see the notes after them.", "structure": {"cell": {"a": 5.043, "c": 13.32}, "sites": [["Li", "6a", 0, 0, 0], ["Os", "6a", 0, 0, 0.2147], ["O", "18b", 0.0393, 0.3379, 0.2949]], "relaxed_in": "r²SCAN", "before_relaxation": {"source": "a calculated one from the Materials Project", "space_group": "R3c", "cell": {"a": 5.058, "c": 13.338}, "sites": [["Li", "6a", 0, 0, 0], ["Os", "6a", 0, 0, 0.2154], ["O", "18b", 0.0372, 0.3382, 0.2955]]}}, "values": {"formation_energy_eV_per_atom": -1.517, "energy_above_hull_meV_per_atom": 0, "cohesive_energy_eV_per_atom": 5.16, "band_gap_eV": 0.54, "gap_is_direct": false, "least_direct_gap_eV": 0.87, "density_g_per_cm3": 8.33, "volume_Å3_per_atom": 9.78, "magnetic_order": "antiferromagnetic", "kind_of_order_is_decided_in_this_method": true, "net_moment_μB_per_formula_unit": 0.0, "formation_energy_with_spin_orbit_eV_per_atom": -1.523, "band_gap_with_spin_orbit_eV": 0.34, "dimensions_of_bonding": 3, "is_polar": true, "nearest_neighbours_Å": {"Li–O": 1.94, "Os–O": 1.94}, "neighbours": {"Li": "6 O (3 at 1.94 and 3 at 2.33 Å) [LiO₆ octahedron, uneven bonds, angles 72 to 113°]", "Os": "6 O (3 at 1.94 and 3 at 1.95 Å) [OsO₆ octahedron]", "O": "2 Os at 1.94 and 1.95 Å and 2 Li at 1.94 and 2.33 Å"}, "shortest_distances_of_other_pairs_Å": {"Li–Os": 2.86, "Li–Li": 3.66, "Os–Os": 3.66}, "lowest_mixture_of_other_formulas": [{"formula": "LiOs2O6", "space_group": "P321", "share_of_atoms": 0.45, "formation_energy_eV_per_atom": -1.347, "structure_is_from": "Alexandria"}, {"formula": "Li3OsO4", "space_group": "P-1", "share_of_atoms": 0.4, "formation_energy_eV_per_atom": -1.806, "structure_is_from": "our own calculations"}, {"formula": "OsO2", "space_group": "P4_2/mnm", "share_of_atoms": 0.15, "formation_energy_eV_per_atom": -1.048, "structure_is_from": "the Materials Project"}], "energy_above_that_mixture_meV_per_atom": -31}, "measured": ["Measurements find no magnetic order, down to 10 K, by neutron diffraction, on a powder (Shi et al., arXiv:1509.01849, 2015).", "The measured Sommerfeld coefficient is 7.7 mJ/K² per mole of formula units, below 20 K, from the heat capacity, on a polycrystal (Shi et al., arXiv:1509.01849, 2015)."], "notes_on_the_results": {"notes": ["Through its 6 O, Li shares a face with 1 Os, edges with 3 Os, and corners with 6 Li (Li–O–Li 118°) and 3 Os. Through its 6 O, Os shares a face with 1 Li, edges with 3 Li, and corners with 3 Li and 6 Os (Os–O–Os 141°).", "Another structure of this formula, one from the Materials Project in space group R-3c, lies 7 meV per atom above the crystal.", "The relaxed crystal is itself among the listed phases, one from the Materials Project, and the Materials Project or the COD lists a sample in its space group.", "The band gap is indirect, from a point near k = (0.36, 0.07, 0.74) to a point near k = (0.03, 0.22, 0.46). The least direct gap lies at a point near k = (0.15, 0.18, 0.61). Here k is in the reciprocal axes of the conventional cell.", "Without a U, the gap in r²SCAN of a compound with moments on an open d shell can be several times too narrow."]}, "run_times": {"relaxation_and_ground_state": ["r²SCAN single point, 11 runs (10 atoms): from 6 s (320 k-points, light settings) to 25 s (432 k-points, spin-polarised) on 4 vCPUs (AMD EPYC), summing to 2.2 min.", "r²SCAN single point, 8 runs (spin-polarised): from 8 s (10 atoms, 6×6×6 k-mesh, light settings) to 16 s (20 atoms, 200 k-points, light settings) on 16 vCPUs (AMD EPYC), summing to 91 s.", "r²SCAN relaxation, 7 runs (spin-polarised): from 10 s (10 atoms, 432 k-points, 6 steps) to 29 s (10 atoms, 900 k-points, 3 steps) on 16 vCPUs, summing to 2.0 min.", "r²SCAN single point with band energies, 3 runs (10 atoms, 432 k-points, spin-polarised): from 10 s (bands at 83 k-points) to 17 s (bands at 248 k-points) on 16 vCPUs (AMD EPYC), summing to 37 s.", "r²SCAN single point with band energies (10 atoms, 5×5×5 k-mesh, bands at 18 k-points, spin-polarised): 13 s on 4 vCPUs (AMD EPYC).", "r²SCAN+SOC single point with band energies, 2 runs (10 atoms, 5×5×5 k-mesh): 20 s (bands at 18 k-points) and 84 s (with a search for the band edges over many further k-points) on 16 vCPUs.", "Together these used 1.7 vCPU-hours."]}}